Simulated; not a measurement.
{"formula": "Pd2Pt3Cu2", "space_group": "C2/m", "property": "relaxed structure and formation energy", "method": {"name": "r²SCAN", "program": "dft", "known_error": "On alloys and other crystals with few anions or none in our tests, it missed measured formation enthalpies by 0.05 eV per atom and volumes by 1.5% on average. Its competing phases and elements may have used any of our builds. Put on one zero, their energies agreed within 0.13 meV per atom in nine of ten, but about one magnetic run in fifty ended in another state."}, "notes": ["A learned potential took the relaxation's first steps, and DFT finished it. No distortion of lower symmetry was looked for, except any that an order of spins or orbitals brings, so the crystal may be unstable against one.", "The values with spin–orbit coupling rest on a further run, with no atom moved. All the others leave it out.", "The hull is built from a list of measured and predicted phases of these elements, in the same method. Most of those were relaxed by a learned potential and then loosely by DFT, which in a few left the potential's cell as it was.", "In our tests the cohesive energies of 22 transition metals missed by 0.4 eV per atom on average, and a compound carries its elements' errors in proportion.", "The states at the Fermi level are averaged over about 0.1 eV.", "A label such as Pt1 counts that element's sites, in the structure's order.", "The formation energy is relative to fcc Pd (ferromagnetic in r²SCAN, unlike the real metal; the moments lower that metal by about 10 meV per Pd atom), fcc Pt and fcc Cu."], "values": {"formation_energy_eV_per_atom": -0.064, "energy_above_hull_meV_per_atom": 61, "cohesive_energy_eV_per_atom": 4.78, "band_gap_eV": 0.0, "states_at_fermi_level_per_eV_per_atom": 0.96, "unenhanced_sommerfeld_coefficient_mJ_per_K2_per_mol_of_atoms": 2.26, "density_g_per_cm3": 15.37, "volume_Å3_per_atom": 14.27, "magnetic_order": "none", "formation_energy_with_spin_orbit_eV_per_atom": -0.065, "band_gap_with_spin_orbit_eV": 0.0, "states_at_fermi_level_with_spin_orbit_per_eV_per_atom": 0.95, "dimensions_of_bonding": 3, "is_polar": false, "nearest_neighbours_Å": {"Cu–Cu": 2.36, "Pt–Cu": 2.56, "Pd–Cu": 2.7}, "neighbours": {"Pd": "4 Cu (2 at 2.70 and 2 at 2.72 Å), 4 Pd (2 at 2.70 and 2 at 3.01 Å) and 5 Pt (1 at 2.78, 2 at 2.82 and 2 at 2.84 Å)", "Pt1": "2 Cu at 2.57 Å, 6 Pt (2 at 2.70 and 4 at 2.72 Å) and 4 Pd at 2.84 Å [cuboctahedron]", "Pt2": "3 Cu (1 at 2.56 and 2 at 2.65 Å), 6 Pt (2 at 2.70, 2 at 2.72 and 2 at 2.82 Å) and 3 Pd (1 at 2.78 and 2 at 2.82 Å) [anticuboctahedron]", "Cu": "3 Cu (1 at 2.36 and 2 at 2.70 Å), 4 Pt (1 at 2.56, 1 at 2.57 and 2 at 2.65 Å) and 4 Pd (2 at 2.70 and 2 at 2.72 Å)"}, "lowest_mixture_of_other_formulas": [{"formula": "PdPt2Cu", "space_group": "Imma", "share_of_atoms": 0.571, "formation_energy_eV_per_atom": -0.122, "structure_is_by_analogy": true}, {"formula": "Pd2PtCu", "space_group": "Cmmm", "share_of_atoms": 0.286, "formation_energy_eV_per_atom": -0.102, "structure_is_from": "Alexandria"}, {"formula": "PtCu", "space_group": "R-3m", "share_of_atoms": 0.143, "formation_energy_eV_per_atom": -0.184, "structure_is_from": "the Materials Project"}], "energy_above_that_mixture_meV_per_atom": 61}, "structure": {"cell": {"a": 12.646, "b": 2.7, "c": 6.649, "beta": 118.34}, "sites": [["Pd", "4i", 0.363, 0, 0.1743], ["Pt", "2a", 0, 0, 0], ["Pt", "4i", 0.2972, 0, 0.711], ["Cu", "4i", 0.0711, 0, 0.4326]], "relaxed_in": "r²SCAN", "before_relaxation": {"source": "a calculated one from the Alexandria database", "space_group": "P-1", "cell": {"a": 2.726, "b": 6.539, "c": 6.722, "alpha": 62.28, "beta": 89.81, "gamma": 77.98}, "sites": [["Pd", "2i", 0.3619, 0.2755, 0.1724], ["Pt", "1a", 0, 0, 0], ["Pt", "2i", 0.3011, 0.4062, 0.7106], ["Cu", "2i", 0.0594, 0.858, 0.4323]]}}, "notes_on_the_results": {"notes": ["The crystal's relaxation began in space group P-1 with 7 atoms in the primitive cell, and ended within 0.03 Å of the higher symmetry of space group C2/m.", "Another structure of this formula, one from Alexandria in space group C2/m too but with its atoms arranged differently, lies 41 meV per atom below the crystal. That structure has a formation energy of −0.104 eV per atom and 14.2 Å³ per atom, and is listed with 7 atoms in its primitive cell. On its own mesh of k-points, that structure's gap is zero in r²SCAN.", "No lower state came from starting with parallel or opposed spins."]}, "run_times": {"relaxation_and_ground_state": ["The learned potential PET-MAD, first guess at the structure, which DFT may not use (7 atoms): 12 s on 4 vCPUs (AMD EPYC).", "r²SCAN single point, 4 runs (7 atoms): from 12 s to 36 s (both of those: 384 k-points, light settings) on 4 vCPUs (Intel Xeon), summing to 94 s.", "r²SCAN single point, 14 runs (spin-polarised, light settings): from 6 s (7 atoms, 384 k-points) to 60 s (14 atoms, 192 k-points) on 16 vCPUs, summing to 5.4 min.", "r²SCAN relaxation, 2 runs (7 atoms): 33 s (420 k-points, 9 steps) and 55 s (960 k-points, 6 steps) on 16 vCPUs (Intel Xeon).", "r²SCAN single point with band energies (7 atoms, 432 k-points, bands at 1,114 k-points): 33 s on 16 vCPUs (Intel Xeon).", "r²SCAN single point with density of states (7 atoms, 256 k-points, 2,048-point k-mesh for the density of states): 21 s on 16 vCPUs (Intel Xeon).", "r²SCAN+SOC single point with density of states (7 atoms, 256 k-points, 2,048-point k-mesh for the density of states): 93 s on 16 vCPUs (Intel Xeon).", "Together these used 2.6 vCPU-hours."]}}